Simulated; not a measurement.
{"subject": "a clean grain boundary", "material": "Al (fcc)", "boundary": "Σ3 (33-1)/(1 1 13)[1-10] asymmetric tilt boundary", "method": "Plane-wave PAW DFT in our DFT code, at 0 K, without vibrations or spin–orbit coupling. The cell is a periodic bicrystal of 103 atoms, with two equivalent boundaries about 16 Å apart. r²SCAN relaxed its atoms (to 0.01 eV/Å, from a shaken start in place of the program's test for saddles) and its third vector, with the other two held at r²SCAN's bulk lattice. The boundary's energy is the bicrystal's excess over the perfect crystal, on the same k-points in the plane. The work of separation is the energy to part one boundary into two faces in the same repeat, so it has no plastic work and no larger reconstruction. The faces are as the cut leaves them, and may keep part of the boundary. r²SCAN relaxed the faces on a coarser mesh, and their energy is on the bicrystal's. The values in PBEsol and RPBE are single points on r²SCAN's structures, scaled evenly to each method's own bulk volume. The bicrystal's mesh has 138 k-points, a Gaussian smearing of 0.15 eV is extrapolated to none, and the smooth cutoff's middle is 450 eV in r²SCAN, 450 eV in PBEsol and 450 eV in RPBE. The search for lower electronic states was on for these energies.", "search": "Potentials only proposed the structures. 1,115 trials, many with annealing, varied the grains' slide and the boundary's number of atoms, in repeats of up to 2 coincidence cells. Most ran on the learned potential NEP89, and the learned potential PET-MAD ranked the best. The first two searches, which were independent, ended on the same energy. r²SCAN relaxed 4 candidates, and this is the lowest that ended soundly, or the simplest within 0.003 J/m² plus 0.7% of it. The cut is the weakest that the potential found among 69 flat and wavy ones, with the two weakest compared in r²SCAN.", "lab_check": "This sort missed its lab check, of clean boundaries in metals. The median of three of our higher-energy boundaries stood for a polycrystal. The energies were measured hot, and ours are at 0 K. Works of separation are unchecked.", "our_tests": "These are of samples from all our crystals. Of 62 boundaries searched again, about three times as long and from other seeds, 4 fell by 3 to 5% in energy and no other by over 1%. In 30, grains 1.7 times as thick changed the energy by 1.3% on average (at most 6.5%), and the excess volume by 0.03 Å (10% of its mean). Relaxing 13 again, with no symmetry and the program's own tolerances and test for saddles, left 12 within 0.5%, while one grain of the other transformed. On six, VASP's r²SCAN was within 3% of our DFT code's in the work of separation, and in the energy within 4%, or 0.003 J/m² for a twin of 0.02.", "doubts": ["Some of these results are doubtful; see the notes after them."], "geometry": {"disorientation_deg": 60.0, "lower_grain's_directions": {"x": "[1-10]", "y": "[-1-1-6]"}, "r²SCAN_lattice_constants_A": [3.995, 3.995, 3.995], "in_series": ["the misorientation of the (111) twin, on other planes through [1-10], at 48.5° (the plane's inclination to (111))"]}, "boundary_energy_J_m2": {"r²SCAN": 0.44, "PBEsol": 0.357, "RPBE": 0.319}, "work_of_separation_J_m2": {"r²SCAN": 1.86, "PBEsol": 1.99, "RPBE": 1.53}, "agreement": "The methods agree on the sign of the boundary's energy, and span 28% of r²SCAN's value. The methods agree on the sign of the work of separation, and span 25% of r²SCAN's value.", "r²SCAN_form": {"about": "A bond joins atoms within 3.41 Å. An atom is disturbed if its nearest shells, of twelve or more atoms, lie, as a root mean square, over a tenth of the shortest bond from their places in either grain. A hole's radius is the distance from its middle to the nearest nucleus. Counts are for one boundary.", "excess_volume_A3_per_A2": 0.27, "repeat_in_coincidence_cells": 1, "repeat's_area_A2": 52.2, "the_boundary's_plane_is": "no mirror or glide plane", "disturbed_atoms_per_nm2": 30.7, "net_bonds_missing_per_nm2": 5.8, "bonds_cut_in_separation_per_nm2": 49.8, "shortest_distances_A": {"bicrystal": {"Al–Al": 2.7}, "bulk": {"Al–Al": 2.82}}, "roomiest_hole's_radius_A": {"bicrystal": 2.15, "bulk": 2.0}}, "r²SCAN_sites": {"about": "The 12 most disturbed of the boundary's unlike sites, and then the bulk's.", "columns": ["element", "height_over_the_boundary_A", "in_each_repeat", "bonds", "shortest_bond_A", "mean_bond_A", "voronoi_volume_A3"], "rows": [["Al", 2.21, 1, 12, 2.76, 2.81, 15.8], ["Al", -0.35, 1, 11, 2.7, 2.83, 16.5], ["Al", 0.38, 1, 12, 2.78, 2.82, 15.9], ["Al", -1.44, 1, 12, 2.76, 2.82, 15.8], ["Al", -1.06, 1, 11, 2.72, 2.84, 16.9], ["Al", 3.47, 1, 11, 2.77, 2.84, 16.9], ["Al", 1.45, 1, 11, 2.72, 2.81, 16.4], ["Al", -3.02, 1, 11, 2.72, 2.82, 16.6], ["Al", 4.03, 1, 11, 2.72, 2.78, 16.0], ["Al", 1.01, 1, 13, 2.79, 2.98, 17.8], ["Al", -3.25, 1, 11, 2.75, 2.78, 15.8], ["Al", -3.55, 1, 13, 2.82, 2.99, 18.0], ["Al", "bulk", null, 12, 2.82, 2.82, 15.9]]}, "r²SCAN_other_forms": [{"repeat_in_coincidence_cells": 1, "boundary_energy_J_m2": 0.439, "excess_volume_A3_per_A2": 0.22}, {"repeat_in_coincidence_cells": 1, "boundary_energy_J_m2": 0.442, "excess_volume_A3_per_A2": 0.24}], "r²SCAN_structure": {"about": "The relaxed bicrystal, in Cartesian Å. One boundary lies at z = 16.00, and the other at about 0.", "cell": [[2.825, 0.0, 0.0], [1.412, 18.469, 0.0], [1.412, 0.437, 32.006]], "atoms": ["Al 2.12 13.42 0.08", "Al 2.12 0.91 0.15", "Al 2.12 10.64 0.79", "Al 2.12 17.02 0.91", "Al 2.12 4.82 1.17", "Al 2.12 7.91 1.19", "Al 3.53 14.86 1.92", "Al 0.71 2.48 2.01", "Al 2.12 12.53 2.74", "Al 2.12 0.19 2.84", "Al 0.71 6.36 2.97", "Al 3.53 10.07 3.27", "Al 2.12 16.41 3.75", "Al 2.12 4.07 3.86", "Al 3.53 14.08 4.60", "Al 2.12 8.04 4.64", "Al 0.71 1.81 4.72", "Al 2.12 11.72 5.40", "Al 3.53 18.00 5.59", "Al 0.71 5.71 5.66", "Al 2.12 15.69 6.44", "Al 3.53 9.57 6.47", "Al 2.12 3.44 6.58", "Al 3.53 13.38 7.30", "Al 0.71 1.15 7.44", "Al 2.12 7.31 7.44", "Al 2.12 11.15 8.28", "Al 3.53 17.32 8.29", "Al 3.53 5.09 8.43", "Al 2.12 15.02 9.15", "Al 3.53 8.90 9.26", "Al 2.12 2.78 9.28", "Al 3.53 12.76 10.07", "Al 0.71 0.47 10.14", "Al 2.12 6.75 10.33", "Al 3.53 16.66 11.01", "Al 2.12 10.43 11.09", "Al 3.53 4.39 11.13", "Al 2.12 14.40 11.87", "Al 2.12 2.06 11.98", "Al 3.53 8.40 12.46", "Al 3.53 12.11 12.76", "Al 2.12 18.28 12.89", "Al 2.12 5.94 12.99", "Al 3.53 15.99 13.72", "Al 3.53 3.61 13.81", "Al 2.12 10.56 14.53", "Al 2.12 13.64 14.56", "Al 2.12 1.45 14.82", "Al 2.12 7.83 14.94", "Al 2.12 17.56 15.57", "Al 2.12 5.05 15.65", "Al 3.53 15.19 16.39", "Al 3.53 12.25 16.51", "Al 3.53 9.49 16.77", "Al 3.53 3.07 17.01", "Al 3.53 6.78 17.17", "Al 2.12 0.64 17.45", "Al 2.12 16.72 18.22", "Al 2.12 13.85 18.42", "Al 2.12 11.06 18.66", "Al 2.12 8.30 18.97", "Al 2.12 5.28 19.03", "Al 2.12 2.53 19.47", "Al 3.53 18.25 20.04", "Al 3.53 15.42 20.29", "Al 3.53 12.64 20.55", "Al 3.53 9.86 20.82", "Al 3.53 6.99 21.00", "Al 3.53 4.21 21.28", "Al 3.53 1.44 21.72", "Al 4.94 17.04 22.12", "Al 2.12 14.24 22.42", "Al 2.12 11.46 22.70", "Al 2.12 8.64 22.91", "Al 2.12 5.84 23.15", "Al 2.12 3.07 23.48", "Al 3.53 18.69 23.87", "Al 3.53 15.84 24.25", "Al 3.53 13.06 24.58", "Al 3.53 10.27 24.82", "Al 3.53 7.45 25.04", "Al 3.53 4.67 25.32", "Al 3.53 1.87 25.62", "Al 4.94 17.47 26.01", "Al 4.94 14.70 26.46", "Al 2.12 11.91 26.74", "Al 2.12 9.05 26.91", "Al 2.12 6.26 27.18", "Al 2.12 3.48 27.44", "Al 2.12 0.65 27.70", "Al 3.53 16.38 28.26", "Al 3.53 13.62 28.71", "Al 3.53 10.61 28.76", "Al 3.53 7.84 29.07", "Al 3.53 5.06 29.32", "Al 3.53 2.18 29.52", "Al 3.53 18.27 30.28", "Al 4.94 12.13 30.56", "Al 4.94 15.84 30.72", "Al 2.12 9.42 30.97", "Al 2.12 6.66 31.23", "Al 2.12 3.72 31.35"]}, "notes_on_the_results": {"doubts": ["Few or none of the search's random starts led straight to this form, so a lower one may well exist."]}, "run_times": ["search for the boundary's low forms, on the learned potential NEP89 (in LAMMPS) and the learned potential PET-MAD, 2 runs: 445 to 497 s each on 16 vCPUs (Intel Xeon).", "r²SCAN relaxation of the bulk, in our DFT code (1 atoms): 8 s on 16 vCPUs (AMD EPYC).", "r²SCAN relaxation of one form of the boundary, with single points of it and of the perfect crystal, in our DFT code, 3 runs (103 atoms): 177 to 272 s each on 16 vCPUs (AMD EPYC).", "r²SCAN relaxation of one form of the boundary, with single points of it and of the perfect crystal, in our DFT code (204 atoms): 142 s on 32 vCPUs (AMD EPYC).", "r²SCAN single points of the bicrystal and the perfect crystal, in our DFT code, 3 runs (51 to 103 atoms): 214 to 634 s each on 32 vCPUs (AMD EPYC, Intel Xeon).", "search for the weakest cut, on the learned potential PET-MAD (103 atoms): 68 s on 16 vCPUs (AMD EPYC).", "r²SCAN relaxation and single point of the cleaved cell, in our DFT code, 2 runs (103 atoms): 193 to 217 s each on 32 vCPUs (AMD EPYC).", "PBEsol relaxation of the bulk, in our DFT code (1 atoms): 8 s on 16 vCPUs (AMD EPYC).", "PBEsol single points of the bicrystal and the perfect crystal, in our DFT code, in which at least one calculation stopped for want of memory: 217 s on 16 vCPUs (AMD EPYC).", "PBEsol single points of the bicrystal and the perfect crystal, in our DFT code (103 atoms): 416 s on 32 vCPUs (AMD EPYC).", "PBEsol single point of the cleaved cell, in our DFT code (103 atoms): 130 s on 32 vCPUs (AMD EPYC).", "RPBE relaxation of the bulk, in our DFT code (1 atoms): 9 s on 16 vCPUs (AMD EPYC).", "RPBE single points of the bicrystal and the perfect crystal, in our DFT code, in which at least one calculation stopped for want of memory: 177 s on 16 vCPUs (AMD EPYC).", "RPBE single points of the bicrystal and the perfect crystal, in our DFT code (103 atoms): 751 s on 32 vCPUs (Intel Xeon).", "RPBE single point of the cleaved cell, in our DFT code (103 atoms): 407 s on 32 vCPUs (Intel Xeon)."]}